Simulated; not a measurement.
{"formula": "C10H10Cl2N2", "space_group": "C2/c", "property": "relaxed structure and formation energy", "method": {"name": "r²SCAN+rVV10", "program": "dft", "known_error": "On molecular and organic crystals with hydrogen in our tests, none with a Hubbard U, it put 14 formation energies 0.1 eV per atom below their measured enthalpies, and made volumes 5% too small, on average. Its competing phases and elements may have used any of our builds. Put on one zero, their energies agreed within 0.13 meV per atom in nine of ten, but about one magnetic run in fifty ended in another state."}, "notes": ["The hull is built from a list of measured and predicted phases of these elements, in the same method. Most of those were relaxed by a learned potential and then loosely by DFT, which in a few left the potential's cell as it was.", "The formation energy leaves out zero-point energy, which matters with so much hydrogen, and in our tests those of compounds rich in N–H bonds lay 0.06 to 0.19 eV per atom below their measured enthalpies.", "The cohesive energy is relative to free atoms, and not to free molecules.", "An organic compound can lie far above the hull and still keep, since its bonds change only over high barriers.", "The groups are judged by their atoms' distances, and leave out bonds to metals.", "A label such as C1 counts that element's sites, in the structure's order.", "The formation energy is relative to graphite, H₂ molecules, N₂ molecules and Cl₂ molecules.", "Our list of phases has no other structure of this formula, so none was compared.", "In a crystal of molecules, the gap in r²SCAN+rVV10 was typically 35 to 45% narrower than by G₀W₀ in our tests."], "structure": {"cell": {"a": 12.609, "b": 12.094, "c": 6.89, "beta": 113.16}, "sites": [["C", "4e", 0, 0.0773, 0.25], ["C", "4e", 0, 0.1992, 0.25], ["C", "8f", 0.0875, 0.3719, 0.228], ["C", "8f", 0.0904, 0.2581, 0.2288], ["C", "8f", 0.1008, 0.0961, 0.802], ["C", "8f", 0.1031, 0.0178, 0.3037], ["H", "4e", 0, 0.5105, 0.25], ["H", "4e", 0, 0.765, 0.25], ["H", "8f", 0.1522, 0.4244, 0.2093], ["H", "8f", 0.1626, 0.2174, 0.2102], ["H", "8f", 0.1764, 0.1482, 0.8457], ["H", "8f", 0.1858, 0.0588, 0.3466], ["N", "4e", 0, 0.4249, 0.25], ["N", "4e", 0, 0.8508, 0.25], ["Cl", "8f", 0.1524, 0.3625, 0.7772]], "relaxed_in": "r²SCAN+rVV10", "before_relaxation": {"source": "a measured one from the Crystallography Open Database", "space_group": "C2/c", "cell": {"a": 12.687, "b": 12.098, "c": 7.071, "beta": 112.56}, "sites": [["C", "4e", 0, 0.0769, 0.25], ["C", "4e", 0, 0.1998, 0.25], ["C", "8f", 0.0868, 0.3722, 0.2278], ["C", "8f", 0.0896, 0.2584, 0.2291], ["C", "8f", 0.1002, 0.0965, 0.8115], ["C", "8f", 0.1024, 0.0177, 0.3125], ["H", "4e", 0, 0.501, 0.25], ["H", "4e", 0, 0.774, 0.25], ["H", "8f", 0.1467, 0.4129, 0.211], ["H", "8f", 0.1518, 0.2203, 0.2158], ["H", "8f", 0.1695, 0.1371, 0.8543], ["H", "8f", 0.1732, 0.0558, 0.3555], ["N", "4e", 0, 0.4255, 0.25], ["N", "4e", 0, 0.8503, 0.25], ["Cl", "8f", 0.1518, 0.362, 0.7719]]}}, "values": {"formation_energy_eV_per_atom": -0.158, "energy_above_hull_meV_per_atom": 222, "cohesive_energy_eV_per_atom": 4.85, "band_gap_eV": 2.1, "gap_is_direct": false, "least_direct_gap_eV": 2.12, "density_g_per_cm3": 1.58, "volume_Å3_per_atom": 10.06, "magnetic_order": "none", "covalent_groups_of_non_metals_per_formula_unit": {"C10H10N2": 1}, "dimensions_of_bonding": 0, "is_polar": false, "nearest_neighbours_Å": {"H–N": 1.03, "C–H": 1.08, "C–C": 1.38, "H–Cl": 2.41}, "neighbours": {"C1 and C2": "3 C at 1.40 to 1.47 Å", "C3 and C5": "1 H at 1.08 Å, 1 N at 1.34 Å and 1 C at 1.38 Å (N–C–C 120°)", "C4 and C6": "1 H at 1.09 Å and 2 C at 1.38 to 1.40 Å (C–C–C 119 to 120°)", "H1 and H2": "1 N at 1.03 to 1.04 Å, facing 2 Cl at 2.41 Å (N–H···Cl 130°)", "H3, H4, H5 and H6": "1 C at 1.08 to 1.09 Å", "N1 and N2": "1 H at 1.03 to 1.04 Å and 2 C at 1.34 Å (C–N–C 123°)", "Cl": "2 H at 2.41 Å (79° apart)"}, "lowest_mixture_of_other_formulas": [{"formula": "NH4Cl", "space_group": "P-43m", "share_of_atoms": 0.5, "formation_energy_eV_per_atom": -0.706, "structure_is_from": "the Materials Project"}, {"formula": "C", "share_of_atoms": 0.396}, {"formula": "CH4", "space_group": "I-43m", "share_of_atoms": 0.104, "formation_energy_eV_per_atom": -0.258, "structure_is_from": "the Materials Project"}], "energy_above_that_mixture_meV_per_atom": 222}, "measured": ["Measured at 173 K: a = 12.687 Å, b = 12.098 Å, c = 7.071 Å and β = 112.56° (Dolling et al., Chemical Communications, 2001; COD 7114911). The relaxed volume is 3.6% smaller. In the measured cell, the relaxed fractional coordinates put every atom but H within 0.08 Å of its measured place, and every H within 0.20 Å. A measured place of H is often rough, above all where it was found with X-rays, which hardly see H and put it too near the atom that it is bonded to.", "Measured: volume 10.36 Å³/atom (90 K, diffraction).", "Measured: volume 10.44 Å³/atom (173 K, diffraction)."], "notes_on_the_results": {"notes": ["DFT reaches this structure both by itself and after a learned potential has taken the relaxation's first steps. No distortion of lower symmetry was looked for, except any that an order of spins or orbitals brings, so the crystal may be unstable against one.", "The strongest bonds, judged by their lengths, form separate C₁₀H₁₀N₂ groups and single Cl atoms, and the shortest contact between those is H–Cl at 2.41 Å. Between atoms other than H it is N–Cl at 3.17 Å.", "The relaxed crystal is itself among the listed phases, and the Materials Project or the COD lists a sample in its space group.", "No moments survive from a start with parallel spins.", "The band gap is indirect, from a point near k = (0.1, 0, 0.37) to a point near k = (0.17, 0, −0.32). At their nearest, the two edges' k-points lie 0.17 Å⁻¹ apart. The least direct gap lies at a point near k = (0.06, 0, −0.35). Here k is in the reciprocal axes of the conventional cell."]}, "run_times": {"relaxation_and_ground_state": ["The learned potential PET-MAD, first guess at the structure, which DFT may not use (48 atoms): 20 s on 4 vCPUs (AMD EPYC).", "r²SCAN+rVV10 single point, 2 runs (48 atoms, 18 k-points, spin-polarised): 9 to 12 s each on 16 vCPUs (Intel Xeon).", "r²SCAN+rVV10 relaxation, 4 runs (48 atoms): from 12 s (12 k-points, 7 steps) to 24 s (90 k-points, 2 steps) on 16 vCPUs (Intel Xeon), summing to 73 s.", "r²SCAN+rVV10 single point with band energies, 5 runs (48 atoms, 18 k-points): from 5 s (bands at 10 k-points) to 14 s (bands at 69 k-points) on 16 vCPUs, summing to 46 s.", "Together these used 39 vCPU-minutes."]}}